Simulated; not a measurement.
{"formula": "Sc2CoAs", "space_group": "Amm2", "property": "relaxed structure and formation energy", "method": {"name": "r²SCAN", "program": "dft", "known_error": "On magnetic metals in our tests, it missed measured formation enthalpies by 0.08 eV per atom and volumes by 2% on average. Its competing phases and elements may have used any of our builds. Put on one zero, their energies agreed within 0.13 meV per atom in nine of ten, but about one magnetic run in fifty ended in another state."}, "notes": ["A learned potential took the relaxation's first steps, and DFT finished it. No distortion of lower symmetry was looked for, except any that an order of spins or orbitals brings, so the crystal may be unstable against one.", "The hull is built from a list of measured and predicted phases of these elements, in the same method. Most of those were relaxed by a learned potential and then loosely by DFT, which in a few left the potential's cell as it was.", "In our tests the cohesive energies of 22 transition metals missed by 0.4 eV per atom on average, and a compound carries its elements' errors in proportion.", "The states at the Fermi level are averaged over about 0.1 eV.", "A label such as Sc1 counts that element's sites, in the structure's order.", "The formation energy is relative to hcp Sc (ferromagnetic in r²SCAN, unlike the real metal; the moments lower that metal by about 40 meV per Sc atom), ferromagnetic fcc Co (lower in r²SCAN than its usual form) and black As (not its usual form).", "Our list of phases has no other structure of this formula, so none was compared.", "r²SCAN puts the magnetic metals Cr, Fe and Co too low in energy beside many of their compounds, so one that has been made can seem unstable, most of all where that element is among its competing phases. In our tests, the formation energies of CoSb, Co₂P, Zr₂Co, HfCo₂, FeGe, FeSi and Cr₃Si lay about 0.1 to 0.2 eV per atom above measured ones, but those of Pt's alloys with Cr or Fe (CrPt₃, FePt, FePt₃ and Fe₃Pt) lay about as far below.", "r²SCAN can give a metal moments that are too large, or that the real one lacks, and can choose the wrong order."], "values": {"formation_energy_eV_per_atom": -0.856, "energy_above_hull_meV_per_atom": 89, "cohesive_energy_eV_per_atom": 4.77, "band_gap_eV": 0.0, "states_at_fermi_level_per_eV_per_atom": 0.28, "unenhanced_sommerfeld_coefficient_mJ_per_K2_per_mol_of_atoms": 0.66, "density_g_per_cm3": 5.25, "volume_Å3_per_atom": 17.7, "magnetic_order": "antiferromagnetic", "kind_of_order_is_decided_in_this_method": true, "net_moment_μB_per_formula_unit": 0.0, "dimensions_of_bonding": 3, "is_polar": true, "nearest_neighbours_Å": {"Co–As": 2.53, "Sc–Co": 2.68}, "neighbours": {"Sc1": "3 Co (1 at 2.68 and 2 at 2.92 Å), 4 As at 2.77 Å and 8 Sc (4 at 3.41, 2 at 3.48 and 2 at 3.61 Å)", "Sc2": "4 Co at 2.73 Å, 3 As (2 at 2.81 and 1 at 2.83 Å) and 8 Sc (4 at 3.41, 2 at 3.48 and 2 at 3.61 Å)", "Co": "2 As at 2.53 Å and 7 Sc (1 at 2.68, 4 at 2.73 and 2 at 2.92 Å)", "As": "2 Co at 2.53 Å and 7 Sc (4 at 2.77, 2 at 2.81 and 1 at 2.83 Å)"}, "shortest_distances_of_other_pairs_Å": {"Co–Co": 3.61}, "lowest_mixture_of_other_formulas": [{"formula": "ScAs", "space_group": "Fm-3m", "share_of_atoms": 0.5, "formation_energy_eV_per_atom": -1.593, "structure_is_from": "the Materials Project"}, {"formula": "ScCo", "space_group": "Pm-3m", "share_of_atoms": 0.5, "formation_energy_eV_per_atom": -0.295, "structure_is_from": "the Materials Project"}], "energy_above_that_mixture_meV_per_atom": 89}, "structure": {"cell": {"a": 3.938, "b": 3.612, "c": 9.953}, "sites": [["Sc", "2a", 0, 0, 0], ["Sc", "2b", 0.5, 0, 0.2877], ["Co", "2a", 0, 0, 0.731], ["As", "2b", 0.5, 0, 0.5718]], "relaxed_in": "r²SCAN", "before_relaxation": {"source": "a calculated one from the Alexandria database", "space_group": "Amm2", "cell": {"a": 3.911, "b": 3.606, "c": 9.944}, "sites": [["Sc", "2a", 0, 0, 0], ["Sc", "2b", 0.5, 0, 0.2865], ["Co", "2a", 0, 0, 0.7275], ["As", "2b", 0.5, 0, 0.5712]]}}, "notes_on_the_results": {"notes": ["Through its 4 As, Sc1 shares edges with 6 Sc, and corners with 12 Sc (Sc–As–Sc 75 to 150°). Through its 3 As, Sc2 shares edges with 2 Sc, and corners with 14 Sc (Sc–As–Sc 75 to 140°). That count leaves out Co.", "It has no gap, as the valence and conduction bands overlap, by at least 0.44 eV."]}, "run_times": {"relaxation_and_ground_state": ["The learned potential PET-OMat, first guess at the structure, which DFT may not use (4 atoms): 8 s on 4 vCPUs (Intel Xeon).", "r²SCAN single point, 8 runs: from 12 s (4 atoms, 144 k-points, spin-polarised) to 38 s (8 atoms, 324 k-points, spin-polarised, light settings) on 4 vCPUs (AMD EPYC), summing to 3.0 min.", "r²SCAN single point, 4 runs (8 atoms, spin-polarised): from 14 s (336 k-points, light settings) to 51 s (1,680 k-points) on 16 vCPUs (AMD EPYC), summing to 2.0 min.", "r²SCAN relaxation, 5 runs (spin-polarised): from 16 s (4 atoms, 576 k-points, 5 steps) to 52 s (8 atoms, 1,680 k-points, 4 steps) on 16 vCPUs (AMD EPYC), summing to 2.6 min.", "r²SCAN single point with band energies, 4 runs (8 atoms, 1,680 k-points, spin-polarised): from 38 s (bands at 18 k-points) to 1.8 min (bands at 891 k-points) on 16 vCPUs (AMD EPYC), summing to 4.7 min.", "Together these used 2.7 vCPU-hours."]}}